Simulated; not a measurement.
{"formula": "Ca2Cu4Zn3Ga", "space_group": "P-4m2", "property": "Bader charges", "method": {"name": "r²SCAN, with Bader's analysis of the density", "program": "our DFT code", "known_error": "In our tests on over 100 crystals, our DFT code's and VASP's mean charges of an element differed by 0.01 e in the median, and by about 0.3 e at most, in perchlorates, where our DFT code's match a calculation with all the electrons."}, "notes": ["Sites are numbered by element in the order of the structure's list, and are given only where an element's atoms differ by 0.05 e or more.", "A Bader charge is not an oxidation state: in a salt it's usually smaller, and in an alloy it also counts how the atoms share the space.", "Our own script averages the atoms' charges, and gives any maximum of the density on a bond between two like atoms of a non-metal or metalloid to those atoms.", "Electrons between the atoms, as in an electride, count as an atom's unless the density has a maximum there."], "structure": {"cell": {"a": 4.149, "c": 10.076}, "sites": [["Ca", "2g", 0, 0.5, 0.2483], ["Cu", "1a", 0, 0, 0], ["Cu", "1b", 0.5, 0.5, 0], ["Cu", "2g", 0, 0.5, 0.6328], ["Zn", "1c", 0.5, 0.5, 0.5], ["Zn", "2g", 0, 0.5, 0.8726], ["Ga", "1d", 0, 0, 0.5]], "relaxed_in": "r²SCAN", "starting_structure": "a calculated one from the Alexandria database"}, "values": {"mean_charges_e": {"Ca": 1.42, "Cu": -0.52, "Zn": -0.2, "Ga": -0.17}, "charges_of_unlike_sites_e": {"Cu1": -0.39, "Cu2": -0.39, "Cu3": -0.65, "Zn1": -0.07, "Zn2": -0.27}, "mean_basin_volumes_Å3": {"Ca": 14.0, "Cu": 18.2, "Zn": 17.8, "Ga": 18.9}}, "ground_state": {"method": "r²SCAN", "program": "our DFT code", "energy_above_hull_meV_per_atom": 69, "magnetic_order": "none"}, "run_times": {"this_property": ["Our DFT code, r²SCAN single point with Bader charges (10 atoms, 512 k-points): 46 s on 4 vCPUs (AMD EPYC)."]}}